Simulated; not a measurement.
{"series": "On α-AlF₃(11-20), one Al atom takes one C₂H₅ after another", "what_changes": "their number", "about": "These values are gathered from the members' own records, and the series may have further members that aren't given here. A pair of members is compared in the methods that have both. The methods disagree on it if two put it in opposite orders, each by more than any stated margin, and it's otherwise too close to tell if one is within that margin. Signs are counted likewise. A percentage is null where the mean size is within the margin. Agreement between methods doesn't show that they're right.", "quantities": [{"quantity": "the energy to take up the last ligand from its acid, in eV", "methods_and_checks": ["A model of a step in thermal atomic layer etching. Materials and reagents are varied systematically, so this pair needn't be a known or workable etch. Each value is the energy of its equation's right side less the left, so a large positive one is a very unfavourable step. What isn't in square brackets is a gas. Each gas is the one written molecule, though some would condense or form dimers, as those of Al and Ga do strongly. Plane-wave PAW DFT, with no zero-point terms. Learned potentials proposed the structures, r²SCAN+rVV10 converged them, and any other method is a single point on those. RPBE has no dispersion term, so can put a state that dispersion binds, as it does a large adsorbed molecule, far too high. This sort missed our check against the temperatures at which chlorosilanes and TiCl₄ begin to etch fluoride powders, which tests only an order. Over 17 cases, the energy of an atom's whole removal from one flat face in r²SCAN+rVV10 put 28 of 38 like pairs (74%) in the measured order, where the mark was 75% and chance gives 50%. Those cases rest on seven slabs, and no other ligand or sort of surface was tested. With two or more ligands on the atom, one search alone can miss a far lower form. "], "members": [{"member": "1", "note": "[surface] + C₂H₆ → [Al with 1 C₂H₅] + HF.", "r²SCAN+rVV10": 1.88, "HSE06-D3(BJ)": 1.74, "rev-vdW-DF2": 1.77, "RPBE": 2.05, "ωB97M-V": 1.78}, {"member": "2", "note": "[Al with 1 C₂H₅] + C₂H₆ → [Al with 2 C₂H₅] + HF. By a learned potential, the surface with 2 C₂H₅ on its Al atom and 2 F fewer is metastable by about 1.1 eV.", "r²SCAN+rVV10": 3.47, "HSE06-D3(BJ)": 3.31, "rev-vdW-DF2": 3.28, "RPBE": 3.49, "ωB97M-V": 3.35}, {"member": "3", "note": "[Al with 2 C₂H₅] + C₂H₆ → [Al with 3 C₂H₅] + HF. By a learned potential, the surface with 3 C₂H₅ on its Al atom and 3 F fewer is metastable by about 1.8 eV.", "r²SCAN+rVV10": 2.71, "HSE06-D3(BJ)": 2.56, "rev-vdW-DF2": 2.58, "RPBE": 2.84, "ωB97M-V": 2.62}], "agreement": {"margin": 0.03, "all methods but RPBE": {"on_each_member's_sign": {"agree": 3, "disagree": 0}, "on_each_pair's_order": {"agree": 3, "disagree": 0}}, "all methods": {"on_each_member's_sign": {"agree": 3, "disagree": 0}, "on_each_pair's_order": {"agree": 3, "disagree": 0}}, "HSE06-D3(BJ) against r²SCAN+rVV10": {"on_each_member's_sign": {"agree": 3, "disagree": 0}, "on_each_pair's_order": {"agree": 3, "disagree": 0}, "mean_difference": -0.15, "mean_absolute_difference_as_percent_of_the_mean_size": 5.6, "mean_absolute_difference_in_changes_between_members_as_percent_of_their_mean_size": 1.3}, "rev-vdW-DF2 against r²SCAN+rVV10": {"on_each_member's_sign": {"agree": 3, "disagree": 0}, "on_each_pair's_order": {"agree": 3, "disagree": 0}, "mean_difference": -0.143, "mean_absolute_difference_as_percent_of_the_mean_size": 5.3, "mean_absolute_difference_in_changes_between_members_as_percent_of_their_mean_size": 5.0}, "ωB97M-V against r²SCAN+rVV10": {"on_each_member's_sign": {"agree": 3, "disagree": 0}, "on_each_pair's_order": {"agree": 3, "disagree": 0}, "mean_difference": -0.103, "mean_absolute_difference_as_percent_of_the_mean_size": 3.8, "mean_absolute_difference_in_changes_between_members_as_percent_of_their_mean_size": 1.9}, "RPBE against r²SCAN+rVV10": {"on_each_member's_sign": {"agree": 3, "disagree": 0}, "on_each_pair's_order": {"agree": 3, "disagree": 0}, "mean_difference": 0.107, "mean_absolute_difference_as_percent_of_the_mean_size": 4.0, "mean_absolute_difference_in_changes_between_members_as_percent_of_their_mean_size": 9.4}}}, {"quantity": "the energy for the atom to leave with its ligands, in eV", "methods_and_checks": ["A model of a step in thermal atomic layer etching. Materials and reagents are varied systematically, so this pair needn't be a known or workable etch. Each value is the energy of its equation's right side less the left, so a large positive one is a very unfavourable step. What isn't in square brackets is a gas. Each gas is the one written molecule, though some would condense or form dimers, as those of Al and Ga do strongly. Plane-wave PAW DFT, with no zero-point terms. Learned potentials proposed the structures, r²SCAN+rVV10 converged them, and any other method is a single point on those. RPBE has no dispersion term, so can put a state that dispersion binds, as it does a large adsorbed molecule, far too high. This sort missed our check against the temperatures at which chlorosilanes and TiCl₄ begin to etch fluoride powders, which tests only an order. Over 17 cases, the energy of an atom's whole removal from one flat face in r²SCAN+rVV10 put 28 of 38 like pairs (74%) in the measured order, where the mark was 75% and chance gives 50%. Those cases rest on seven slabs, and no other ligand or sort of surface was tested. With two or more ligands on the atom, one search alone can miss a far lower form. "], "members": [{"member": "1", "note": "[Al with 1 C₂H₅] → [vacancy] + AlF₂(C₂H₅). In r²SCAN+rVV10 the vacancy can heal by 0.9 eV.", "r²SCAN+rVV10": 4.26, "HSE06-D3(BJ)": 3.9, "rev-vdW-DF2": 3.51, "RPBE": 1.93, "ωB97M-V": 4.07}, {"member": "2", "note": "[Al with 2 C₂H₅] → [vacancy] + AlF(C₂H₅)₂. By a learned potential, the surface with 2 C₂H₅ on its Al atom and 2 F fewer is metastable by about 1.1 eV. In r²SCAN+rVV10 the vacancy can heal by 0.9 eV.", "r²SCAN+rVV10": 2.93, "HSE06-D3(BJ)": 2.61, "rev-vdW-DF2": 2.29, "RPBE": 0.49, "ωB97M-V": 2.8}, {"member": "3", "note": "[Al with 3 C₂H₅] → [vacancy] + Al(C₂H₅)₃. By a learned potential, the surface with 3 C₂H₅ on its Al atom and 3 F fewer is metastable by about 1.8 eV. In r²SCAN+rVV10 the vacancy can heal by 0.9 eV.", "r²SCAN+rVV10": 2.48, "HSE06-D3(BJ)": 2.18, "rev-vdW-DF2": 1.89, "RPBE": -0.15, "ωB97M-V": 2.38}], "agreement": {"margin": 0.03, "all methods but RPBE": {"on_each_member's_sign": {"agree": 3, "disagree": 0}, "on_each_pair's_order": {"agree": 3, "disagree": 0}}, "all methods": {"on_each_member's_sign": {"agree": 2, "disagree": 1}, "on_each_pair's_order": {"agree": 3, "disagree": 0}}, "HSE06-D3(BJ) against r²SCAN+rVV10": {"on_each_member's_sign": {"agree": 3, "disagree": 0}, "on_each_pair's_order": {"agree": 3, "disagree": 0}, "mean_difference": -0.327, "mean_absolute_difference_as_percent_of_the_mean_size": 10.1, "mean_absolute_difference_in_changes_between_members_as_percent_of_their_mean_size": 3.4}, "rev-vdW-DF2 against r²SCAN+rVV10": {"on_each_member's_sign": {"agree": 3, "disagree": 0}, "on_each_pair's_order": {"agree": 3, "disagree": 0}, "mean_difference": -0.66, "mean_absolute_difference_as_percent_of_the_mean_size": 20.5, "mean_absolute_difference_in_changes_between_members_as_percent_of_their_mean_size": 9.0}, "ωB97M-V against r²SCAN+rVV10": {"on_each_member's_sign": {"agree": 3, "disagree": 0}, "on_each_pair's_order": {"agree": 3, "disagree": 0}, "mean_difference": -0.14, "mean_absolute_difference_as_percent_of_the_mean_size": 4.3, "mean_absolute_difference_in_changes_between_members_as_percent_of_their_mean_size": 5.1}, "RPBE against r²SCAN+rVV10": {"on_each_member's_sign": {"agree": 2, "disagree": 1}, "on_each_pair's_order": {"agree": 3, "disagree": 0}, "mean_difference": -2.47, "mean_absolute_difference_as_percent_of_the_mean_size": 76.5, "mean_absolute_difference_in_changes_between_members_as_percent_of_their_mean_size": 16.9}}}, {"quantity": "the energy of the whole removal from this site, in eV", "methods_and_checks": ["A model of a step in thermal atomic layer etching. Materials and reagents are varied systematically, so this pair needn't be a known or workable etch. Each value is the energy of its equation's right side less the left, so a large positive one is a very unfavourable step. What isn't in square brackets is a gas. Each gas is the one written molecule, though some would condense or form dimers, as those of Al and Ga do strongly. Plane-wave PAW DFT, with no zero-point terms. Learned potentials proposed the structures, r²SCAN+rVV10 converged them, and any other method is a single point on those. RPBE has no dispersion term, so can put a state that dispersion binds, as it does a large adsorbed molecule, far too high. This sort missed our check against the temperatures at which chlorosilanes and TiCl₄ begin to etch fluoride powders, which tests only an order. Over 17 cases, the energy of an atom's whole removal from one flat face in r²SCAN+rVV10 put 28 of 38 like pairs (74%) in the measured order, where the mark was 75% and chance gives 50%. Those cases rest on seven slabs, and no other ligand or sort of surface was tested. With two or more ligands on the atom, one search alone can miss a far lower form. "], "members": [{"member": "1", "note": "[surface] + C₂H₆ → [vacancy] + AlF₂(C₂H₅) + HF. In r²SCAN+rVV10 the vacancy can heal by 0.9 eV.", "r²SCAN+rVV10": 6.15, "HSE06-D3(BJ)": 5.64, "rev-vdW-DF2": 5.28, "RPBE": 3.98, "ωB97M-V": 5.85}, {"member": "2", "note": "[surface] + 2 C₂H₆ → [vacancy] + AlF(C₂H₅)₂ + 2 HF. In r²SCAN+rVV10 the vacancy can heal by 0.9 eV.", "r²SCAN+rVV10": 8.29, "HSE06-D3(BJ)": 7.65, "rev-vdW-DF2": 7.33, "RPBE": 6.03, "ωB97M-V": 7.93}, {"member": "3", "note": "[surface] + 3 C₂H₆ → [vacancy] + Al(C₂H₅)₃ + 3 HF. In r²SCAN+rVV10 the vacancy can heal by 0.9 eV.", "r²SCAN+rVV10": 10.55, "HSE06-D3(BJ)": 9.78, "rev-vdW-DF2": 9.51, "RPBE": 8.23, "ωB97M-V": 10.13}], "agreement": {"margin": 0.03, "all methods but RPBE": {"on_each_member's_sign": {"agree": 3, "disagree": 0}, "on_each_pair's_order": {"agree": 3, "disagree": 0}}, "all methods": {"on_each_member's_sign": {"agree": 3, "disagree": 0}, "on_each_pair's_order": {"agree": 3, "disagree": 0}}, "HSE06-D3(BJ) against r²SCAN+rVV10": {"on_each_member's_sign": {"agree": 3, "disagree": 0}, "on_each_pair's_order": {"agree": 3, "disagree": 0}, "mean_difference": -0.64, "mean_absolute_difference_as_percent_of_the_mean_size": 7.7, "mean_absolute_difference_in_changes_between_members_as_percent_of_their_mean_size": 5.9}, "rev-vdW-DF2 against r²SCAN+rVV10": {"on_each_member's_sign": {"agree": 3, "disagree": 0}, "on_each_pair's_order": {"agree": 3, "disagree": 0}, "mean_difference": -0.957, "mean_absolute_difference_as_percent_of_the_mean_size": 11.5, "mean_absolute_difference_in_changes_between_members_as_percent_of_their_mean_size": 3.9}, "ωB97M-V against r²SCAN+rVV10": {"on_each_member's_sign": {"agree": 3, "disagree": 0}, "on_each_pair's_order": {"agree": 3, "disagree": 0}, "mean_difference": -0.36, "mean_absolute_difference_as_percent_of_the_mean_size": 4.3, "mean_absolute_difference_in_changes_between_members_as_percent_of_their_mean_size": 2.7}, "RPBE against r²SCAN+rVV10": {"on_each_member's_sign": {"agree": 3, "disagree": 0}, "on_each_pair's_order": {"agree": 3, "disagree": 0}, "mean_difference": -2.25, "mean_absolute_difference_as_percent_of_the_mean_size": 27.0, "mean_absolute_difference_in_changes_between_members_as_percent_of_their_mean_size": 3.4}}}, {"quantity": "the energy of the whole removal from the bulk crystal, in eV", "methods_and_checks": ["A model of a step in thermal atomic layer etching. Materials and reagents are varied systematically, so this pair needn't be a known or workable etch. Each value is the energy of its equation's right side less the left, so a large positive one is a very unfavourable step. What isn't in square brackets is a gas. Each gas is the one written molecule, though some would condense or form dimers, as those of Al and Ga do strongly. Plane-wave PAW DFT, with no zero-point terms. Learned potentials proposed the structures, r²SCAN+rVV10 converged them, and any other method is a single point on those. RPBE has no dispersion term, so can put a state that dispersion binds, as it does a large adsorbed molecule, far too high. This sort missed our check against the temperatures at which chlorosilanes and TiCl₄ begin to etch fluoride powders, which tests only an order. Over 17 cases, the energy of an atom's whole removal from one flat face in r²SCAN+rVV10 put 28 of 38 like pairs (74%) in the measured order, where the mark was 75% and chance gives 50%. Those cases rest on seven slabs, and no other ligand or sort of surface was tested. With two or more ligands on the atom, one search alone can miss a far lower form. "], "members": [{"member": "1", "note": "[Al's share of the crystal] + C₂H₆ → AlF₂(C₂H₅) + HF.", "r²SCAN+rVV10": 5.3, "HSE06-D3(BJ)": 4.87, "rev-vdW-DF2": 4.59, "RPBE": 3.56, "ωB97M-V": 5.05}, {"member": "2", "note": "[Al's share of the crystal] + 2 C₂H₆ → AlF(C₂H₅)₂ + 2 HF.", "r²SCAN+rVV10": 7.44, "HSE06-D3(BJ)": 6.88, "rev-vdW-DF2": 6.64, "RPBE": 5.61, "ωB97M-V": 7.13}, {"member": "3", "note": "[Al's share of the crystal] + 3 C₂H₆ → Al(C₂H₅)₃ + 3 HF.", "r²SCAN+rVV10": 9.7, "HSE06-D3(BJ)": 9.01, "rev-vdW-DF2": 8.82, "RPBE": 7.81, "ωB97M-V": 9.33}], "agreement": {"margin": 0.03, "all methods but RPBE": {"on_each_member's_sign": {"agree": 3, "disagree": 0}, "on_each_pair's_order": {"agree": 3, "disagree": 0}}, "all methods": {"on_each_member's_sign": {"agree": 3, "disagree": 0}, "on_each_pair's_order": {"agree": 3, "disagree": 0}}, "HSE06-D3(BJ) against r²SCAN+rVV10": {"on_each_member's_sign": {"agree": 3, "disagree": 0}, "on_each_pair's_order": {"agree": 3, "disagree": 0}, "mean_difference": -0.56, "mean_absolute_difference_as_percent_of_the_mean_size": 7.5, "mean_absolute_difference_in_changes_between_members_as_percent_of_their_mean_size": 5.9}, "rev-vdW-DF2 against r²SCAN+rVV10": {"on_each_member's_sign": {"agree": 3, "disagree": 0}, "on_each_pair's_order": {"agree": 3, "disagree": 0}, "mean_difference": -0.797, "mean_absolute_difference_as_percent_of_the_mean_size": 10.7, "mean_absolute_difference_in_changes_between_members_as_percent_of_their_mean_size": 3.9}, "ωB97M-V against r²SCAN+rVV10": {"on_each_member's_sign": {"agree": 3, "disagree": 0}, "on_each_pair's_order": {"agree": 3, "disagree": 0}, "mean_difference": -0.31, "mean_absolute_difference_as_percent_of_the_mean_size": 4.1, "mean_absolute_difference_in_changes_between_members_as_percent_of_their_mean_size": 2.7}, "RPBE against r²SCAN+rVV10": {"on_each_member's_sign": {"agree": 3, "disagree": 0}, "on_each_pair's_order": {"agree": 3, "disagree": 0}, "mean_difference": -1.82, "mean_absolute_difference_as_percent_of_the_mean_size": 24.3, "mean_absolute_difference_in_changes_between_members_as_percent_of_their_mean_size": 3.4}}}, {"quantity": "the energy to take up the last ligand from another reagent, in eV", "methods_and_checks": ["A model of a step in thermal atomic layer etching. Materials and reagents are varied systematically, so this pair needn't be a known or workable etch. Each value is the energy of its equation's right side less the left, so a large positive one is a very unfavourable step. What isn't in square brackets is a gas. Each gas is the one written molecule, though some would condense or form dimers, as those of Al and Ga do strongly. Plane-wave PAW DFT, with no zero-point terms. Learned potentials proposed the structures, r²SCAN+rVV10 converged them, and any other method is a single point on those. RPBE has no dispersion term, so can put a state that dispersion binds, as it does a large adsorbed molecule, far too high. This sort missed our check against the temperatures at which chlorosilanes and TiCl₄ begin to etch fluoride powders, which tests only an order. Over 17 cases, the energy of an atom's whole removal from one flat face in r²SCAN+rVV10 put 28 of 38 like pairs (74%) in the measured order, where the mark was 75% and chance gives 50%. Those cases rest on seven slabs, and no other ligand or sort of surface was tested. With two or more ligands on the atom, one search alone can miss a far lower form. "], "members": [{"member": "1", "note": "[surface] + Zn(C₂H₅)₂ → [Al with 1 C₂H₅] + ZnF(C₂H₅).", "r²SCAN+rVV10": 0.57, "HSE06-D3(BJ)": 0.52, "rev-vdW-DF2": 0.5, "RPBE": 0.76, "ωB97M-V": 0.52}, {"member": "2", "note": "[Al with 1 C₂H₅] + Zn(C₂H₅)₂ → [Al with 2 C₂H₅] + ZnF(C₂H₅). By a learned potential, the surface with 2 C₂H₅ on its Al atom and 2 F fewer is metastable by about 1.1 eV.", "r²SCAN+rVV10": 2.15, "HSE06-D3(BJ)": 2.09, "rev-vdW-DF2": 2.01, "RPBE": 2.21, "ωB97M-V": 2.08}, {"member": "3", "note": "[Al with 2 C₂H₅] + Zn(C₂H₅)₂ → [Al with 3 C₂H₅] + ZnF(C₂H₅). By a learned potential, the surface with 3 C₂H₅ on its Al atom and 3 F fewer is metastable by about 1.8 eV.", "r²SCAN+rVV10": 1.39, "HSE06-D3(BJ)": 1.34, "rev-vdW-DF2": 1.31, "RPBE": 1.56, "ωB97M-V": 1.36}], "agreement": {"margin": 0.03, "all methods but RPBE": {"on_each_member's_sign": {"agree": 3, "disagree": 0}, "on_each_pair's_order": {"agree": 3, "disagree": 0}}, "all methods": {"on_each_member's_sign": {"agree": 3, "disagree": 0}, "on_each_pair's_order": {"agree": 3, "disagree": 0}}, "HSE06-D3(BJ) against r²SCAN+rVV10": {"on_each_member's_sign": {"agree": 3, "disagree": 0}, "on_each_pair's_order": {"agree": 3, "disagree": 0}, "mean_difference": -0.0533, "mean_absolute_difference_as_percent_of_the_mean_size": 3.9, "mean_absolute_difference_in_changes_between_members_as_percent_of_their_mean_size": 0.6}, "rev-vdW-DF2 against r²SCAN+rVV10": {"on_each_member's_sign": {"agree": 3, "disagree": 0}, "on_each_pair's_order": {"agree": 3, "disagree": 0}, "mean_difference": -0.0967, "mean_absolute_difference_as_percent_of_the_mean_size": 7.1, "mean_absolute_difference_in_changes_between_members_as_percent_of_their_mean_size": 4.4}, "ωB97M-V against r²SCAN+rVV10": {"on_each_member's_sign": {"agree": 3, "disagree": 0}, "on_each_pair's_order": {"agree": 3, "disagree": 0}, "mean_difference": -0.05, "mean_absolute_difference_as_percent_of_the_mean_size": 3.6, "mean_absolute_difference_in_changes_between_members_as_percent_of_their_mean_size": 2.5}, "RPBE against r²SCAN+rVV10": {"on_each_member's_sign": {"agree": 3, "disagree": 0}, "on_each_pair's_order": {"agree": 3, "disagree": 0}, "mean_difference": 0.14, "mean_absolute_difference_as_percent_of_the_mean_size": 10.2, "mean_absolute_difference_in_changes_between_members_as_percent_of_their_mean_size": 8.2}}}, {"quantity": "the energy of the whole removal from this site by that reagent, in eV", "methods_and_checks": ["A model of a step in thermal atomic layer etching. Materials and reagents are varied systematically, so this pair needn't be a known or workable etch. Each value is the energy of its equation's right side less the left, so a large positive one is a very unfavourable step. What isn't in square brackets is a gas. Each gas is the one written molecule, though some would condense or form dimers, as those of Al and Ga do strongly. Plane-wave PAW DFT, with no zero-point terms. Learned potentials proposed the structures, r²SCAN+rVV10 converged them, and any other method is a single point on those. RPBE has no dispersion term, so can put a state that dispersion binds, as it does a large adsorbed molecule, far too high. This sort missed our check against the temperatures at which chlorosilanes and TiCl₄ begin to etch fluoride powders, which tests only an order. Over 17 cases, the energy of an atom's whole removal from one flat face in r²SCAN+rVV10 put 28 of 38 like pairs (74%) in the measured order, where the mark was 75% and chance gives 50%. Those cases rest on seven slabs, and no other ligand or sort of surface was tested. With two or more ligands on the atom, one search alone can miss a far lower form. "], "members": [{"member": "1", "note": "[surface] + Zn(C₂H₅)₂ → [vacancy] + AlF₂(C₂H₅) + ZnF(C₂H₅). In r²SCAN+rVV10 the vacancy can heal by 0.9 eV.", "r²SCAN+rVV10": 4.83, "HSE06-D3(BJ)": 4.42, "rev-vdW-DF2": 4.01, "RPBE": 2.7, "ωB97M-V": 4.59}, {"member": "2", "note": "[surface] + 2 Zn(C₂H₅)₂ → [vacancy] + AlF(C₂H₅)₂ + 2 ZnF(C₂H₅). In r²SCAN+rVV10 the vacancy can heal by 0.9 eV.", "r²SCAN+rVV10": 5.65, "HSE06-D3(BJ)": 5.22, "rev-vdW-DF2": 4.8, "RPBE": 3.47, "ωB97M-V": 5.41}, {"member": "3", "note": "[surface] + 3 Zn(C₂H₅)₂ → [vacancy] + Al(C₂H₅)₃ + 3 ZnF(C₂H₅). In r²SCAN+rVV10 the vacancy can heal by 0.9 eV.", "r²SCAN+rVV10": 6.59, "HSE06-D3(BJ)": 6.13, "rev-vdW-DF2": 5.71, "RPBE": 4.38, "ωB97M-V": 6.35}], "agreement": {"margin": 0.03, "all methods but RPBE": {"on_each_member's_sign": {"agree": 3, "disagree": 0}, "on_each_pair's_order": {"agree": 3, "disagree": 0}}, "all methods": {"on_each_member's_sign": {"agree": 3, "disagree": 0}, "on_each_pair's_order": {"agree": 3, "disagree": 0}}, "HSE06-D3(BJ) against r²SCAN+rVV10": {"on_each_member's_sign": {"agree": 3, "disagree": 0}, "on_each_pair's_order": {"agree": 3, "disagree": 0}, "mean_difference": -0.433, "mean_absolute_difference_as_percent_of_the_mean_size": 7.6, "mean_absolute_difference_in_changes_between_members_as_percent_of_their_mean_size": 2.8}, "rev-vdW-DF2 against r²SCAN+rVV10": {"on_each_member's_sign": {"agree": 3, "disagree": 0}, "on_each_pair's_order": {"agree": 3, "disagree": 0}, "mean_difference": -0.85, "mean_absolute_difference_as_percent_of_the_mean_size": 14.9, "mean_absolute_difference_in_changes_between_members_as_percent_of_their_mean_size": 3.4}, "ωB97M-V against r²SCAN+rVV10": {"on_each_member's_sign": {"agree": 3, "disagree": 0}, "on_each_pair's_order": {"agree": 3, "disagree": 0}, "mean_difference": -0.24, "mean_absolute_difference_as_percent_of_the_mean_size": 4.2, "mean_absolute_difference_in_changes_between_members_as_percent_of_their_mean_size": 0.0}, "RPBE against r²SCAN+rVV10": {"on_each_member's_sign": {"agree": 3, "disagree": 0}, "on_each_pair's_order": {"agree": 3, "disagree": 0}, "mean_difference": -2.17, "mean_absolute_difference_as_percent_of_the_mean_size": 38.2, "mean_absolute_difference_in_changes_between_members_as_percent_of_their_mean_size": 4.5}}}]}